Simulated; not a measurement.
{"formula": "FeSnIrO6", "space_group": "P-31c", "property": "Mössbauer parameters", "of": {"nucleus": "193Ir"}, "method": {"name": "r²SCAN", "program": "dft", "known_error": "These runs use the DFT code's usual PAW data, as the ground state did."}, "notes": ["The hyperfine field rests on the calculated magnetic order, leaves out its orbital and dipolar parts, which can be as large, and isn't given as a value. It has hardly been tested at this nucleus, and may be several times off.", "Spin–orbit coupling is left out, which can move the gradients at and beside Sn and Ir. In our tests it moved some heavy elements' by next to nothing, and Bi's in Bi₂Se₃ by over half.", "The gradients are those of the magnetic state, whose order, uneven filling of the orbitals or slight distortion can give a site a gradient or an asymmetry that the structure's symmetry forbids.", "The gradient at Ir depends on how its open d shell is filled, which spin–orbit coupling, left out here, can change. In our tests on four salts of Fe with nearly degenerate d orbitals, the splittings were mostly 1.6 to 3 times too large.", "The remaining notes are on the crystal's structure and ground state.", "The magnetic orders were compared without spin–orbit coupling, which is strong on Ir, and can change which is lowest.", "r²SCAN+U can choose the wrong magnetic order, or give one to a crystal that really has none."], "caution": "The crystal's structure or ground state is in some doubt; see the notes after the results.", "structure": {"cell": {"a": 5.165, "c": 8.601}, "sites": [["Fe", "2b", 0, 0, 0], ["Sn", "2c", "1/3", "2/3", 0.25], ["Ir", "2d", "2/3", "1/3", 0.25], ["O", "12i", 0.0148, 0.3459, 0.6266]], "relaxed_in": "r²SCAN+U (U = 2.5 eV on Fe)", "starting_structure": "a calculated one from the Alexandria database"}, "values": {"sites": {"Ir": {"isomer_shift_mm_per_s": -0.1, "quadrupole_splitting_mm_per_s": 1.46, "Vzz_1e21_V_per_m2": 9.49, "asymmetry": 0, "Vzz_axis": "along c", "contact_hyperfine_field_T": null}}}, "ground_state": {"method": "r²SCAN+U", "program": "dft", "energy_above_hull_meV_per_atom": 151, "magnetic_order": "ferrimagnetic"}, "notes_on_the_results": {"notes": ["The parameters are for atoms at rest. Velocities are for the γ ray of 73 keV. They are calculated without the U, on the structure and in the magnetic order that r²SCAN+U gave. The splitting has the sign of eQVzz, for the ground level's tabulated quadrupole moment Q of +751 mb (Stone, IAEA, INDC(NDS)-0833, 2021).", "At Ir the calculation gives a contact hyperfine field of +58.6 T, counted as positive along the crystal's net spin moment.", "By Löwdin's projections in the DFT code, Ir's d orbitals hold 6.78 electrons, and dxy + dx²−y² − (dxz + dyz)/2 − dz² is +0.02, with z along the axis of Vzz. These counts move charge from anions to cations, so they compare only between sites with like neighbours, and to about 0.03 electron. A positive imbalance makes Vzz more positive, but uneven p orbitals, which aren't counted, often outweigh it.", "The isomer shift is against Ir metal, from the density at the nucleus by a straight line that is fitted to the measured shifts of 7 sites. So few sites make the known error itself unsure, and five of them are complex ions, which we calculated in salts of our own choice.", "The remaining notes are on the crystal's structure and ground state.", "The Ir ions lie on a symmetry axis and, by a rough count from the net moment, may have their d level partly filled, and no run started from a Jahn–Teller distortion that alternates from ion to ion. So r²SCAN+U could have missed a gap that needs such a distortion, or an order of the orbitals or charges.", "The electrons with a U may settle in several states, and this is the lowest that a search found in this cell.", "The crystal comes out as a metal with its U, which suits insulators: a U favours moments, and an order of charges or orbitals that would open a gap can be missed.", "We don't give the band gap with spin–orbit coupling, which is in doubt."]}, "run_times": {"this_property": ["r²SCAN single point with electric field gradients (18 atoms, 1,029 k-points, spin-polarised): 91 s on 16 vCPUs (Intel Xeon).", "r²SCAN single point with electric field gradients on a coarser k-mesh as a check (18 atoms, 600 k-points, spin-polarised): 1.7 min on 4 vCPUs (Intel Xeon).", "r²SCAN single point (18 atoms, 48 k-points, spin-polarised): 28 s on 4 vCPUs (AMD EPYC).", "r²SCAN single point, 2 runs (18 atoms, 600 k-points, spin-polarised): 33 to 35 s each on 16 vCPUs (AMD EPYC).", "Together these used 51 vCPU-minutes."]}}